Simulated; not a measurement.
{"material": "amorphous La₅₄Hf₄₆ oxide", "nominal_atomic_percent": {"Hf": 16.85, "La": 19.78, "O": 63.37}, "how_its_cells_were_made": "The learned potential PET-MAD-S 1.6 cooled 6 melts of about 101 atoms (starting temperature 4300 to 4500 K) at 94 to 99 K/ps, with its pressure corrected to DFT's, to 45% of their starting temperature, and then to 300 K in a few ps. VASP, in r²SCAN+rVV10 without spin, then relaxed each glass's atoms and volume at 0 K. Springs kept the hot anions from pairing. So fast a quench leaves more disorder than a real glass has, and the composition may really crystallise or unmix.", "cell": "Number 6 of 6. One cell's values scatter about the glass's.", "atoms_in_the_cell": {"Hf": 17, "La": 20, "O": 64}, "structure": {"method": "A learned potential's quench, last relaxed in r²SCAN+rVV10 by our DFT code.", "cubic_cell_side_angstrom": 11.347, "positions_angstrom": {"Hf": [[2.38, 6.19, 4.9], [10.52, 1.29, 7.13], [1.35, 3.3, 10.15], [4.16, 8.38, 3.26], [0.92, 8.87, 10.03], [9.33, 9.4, 5.57], [3.94, 8.49, 7.42], [5.78, 5.87, 9.12], [6.38, 6.39, 0.68], [7.84, 3.88, 2.94], [1.67, 2.94, 5.03], [11.25, 0.52, 9.98], [8.94, 2.48, 0.27], [7.33, 0.74, 9.1], [9.47, 10.4, 0.79], [4.54, 4.96, 3.33], [6.42, 10.4, 5.88]], "La": [[5.16, 2.88, 11.27], [6.78, 0.65, 2.66], [0.41, 6.27, 7.8], [7.58, 8.34, 2.82], [3.61, 4.09, 7.55], [5.73, 9.57, 10.98], [2.95, 6.01, 11.18], [6.86, 2.59, 5.86], [3.64, 0.32, 4.34], [0.6, 8.48, 2.56], [8.54, 4.21, 8.63], [10.49, 0.94, 3.68], [9.93, 6.11, 0.54], [10.11, 5.6, 4.76], [1.08, 9.55, 6.24], [0.74, 3.8, 2.05], [6.46, 6.38, 5.92], [2.23, 0.52, 1.2], [8.8, 8.48, 8.9], [3.8, 0.41, 8.41]], "O": [[1.67, 4.67, 6.18], [6.13, 0.54, 7.43], [0.27, 1.93, 0.11], [8.57, 1.94, 7.64], [4.43, 4.53, 9.79], [7.48, 6.6, 8.24], [4.36, 6.57, 7.81], [9.61, 3.69, 1.88], [1.68, 10.86, 10.3], [9.13, 0.87, 1.7], [9.28, 0.75, 10.46], [5.6, 6.73, 3.66], [11.22, 11.08, 8.07], [1.71, 8.07, 0.24], [11.02, 9.74, 4.39], [5.83, 3.53, 3.54], [5.06, 7.14, 10.52], [1.85, 8.36, 8.27], [11.14, 6.12, 2.57], [0.83, 4.96, 0.11], [6.9, 5.08, 10.65], [4.33, 9.56, 9.04], [3.34, 10.41, 6.53], [7.81, 5.82, 2.05], [10.02, 5.07, 7.08], [11.16, 3.45, 4.28], [7.88, 4.71, 4.85], [2.57, 4.3, 3.62], [1.68, 1.62, 3.3], [6.16, 4.32, 7.53], [5.84, 0.8, 4.85], [7.47, 10.2, 1.33], [0.65, 7.09, 5.36], [5.3, 8.22, 1.6], [9.67, 4.08, 10.58], [10.52, 9.87, 10.41], [2.78, 2.34, 9.08], [10.42, 8.54, 7.06], [8.02, 9.86, 7.03], [7.16, 2.74, 1.34], [4.46, 0.75, 1.92], [8.58, 7.61, 4.88], [5.51, 0.69, 10.11], [0.69, 1.39, 5.87], [5.27, 9.74, 4.17], [4.25, 5.32, 5.37], [2.71, 9.78, 2.95], [7.83, 10.21, 4.33], [9.71, 8.57, 1.69], [7.58, 10.24, 9.78], [11.31, 2.27, 8.85], [5.73, 8.64, 6.56], [8.26, 2.16, 3.98], [10.88, 7.33, 9.78], [3.18, 7.96, 5.44], [2.84, 6.79, 3.0], [9.68, 0.18, 5.73], [1.86, 4.96, 9.08], [7.69, 7.7, 11.27], [7.45, 2.49, 10.11], [11.34, 10.75, 1.62], [3.38, 2.25, 5.91], [4.74, 5.15, 1.29], [2.68, 2.99, 0.38]]}}, "density": {"method": "The volume that VASP's r²SCAN+rVV10 gave after the learned potential's quench.", "known_error": "It was 4% from the measured density (root mean square) in 45 oxide glasses and dense films.", "g_per_cm3": 7.77}, "thermal_conductivity": {"method": "Calculated by the harmonic theory of Allen and Feldman, in r²SCAN+rVV10 without spin, by our plane-wave PAW DFT code. That relaxed the cell's atoms again at its volume, to 0.003 eV/Å, and found its force constants by perturbation theory, at 500 eV and Γ. They were interpolated to 4×4×4 wavevectors, with the long-ranged forces of the Born charges. A mode's diffusivity sums its couplings to the others by the heat flux, and we gave that sum's delta function a Gaussian's standard deviation of 0.93 meV, which is four spacings of the lower half of the modes. The modes have Bose–Einstein statistics, and the structure is frozen at every temperature. Anharmonicity, the long free paths of sound waves, any electrons' heat and a film's interfaces are left out.", "known_error": "It usually reads low, and it failed its check on films. For about 55 bulk oxide glasses at room temperature, it gave a median 0.8 of the measured value, and 0.65 to 1.1 for eight in ten. About a quarter of those were measured as diffusivities, which we multiplied by our own heat capacities. For 19 oxide and nitride films the median was 0.8 too, but that range was 0.5 to 1.6, and it predicted the changes between one laboratory's films no better than assuming none. In–Zn and In–Ga–Zn oxides read 0.45 to 0.75, and no oxide of Hf or Zr could be checked. Other temperatures are nearly unchecked, and the cold values can be much lower still, as Si₃N₄'s was at 100 K.", "at_300_k_w_per_m_k": 0.759, "along_x_y_and_z_at_300_k_w_per_m_k": [0.75, 0.757, 0.77], "by_temperature_w_per_m_k": {"100 K": 0.411, "150 K": 0.549, "200 K": 0.647, "250 K": 0.713, "300 K": 0.759, "400 K": 0.813, "500 K": 0.842, "600 K": 0.859}}, "dielectric_response": {"method": "Perturbation theory in r²SCAN+rVV10 by our DFT code, on a shifted 2×2×2 mesh, with the ions' part from the harmonic modes at Γ. One soft mode can dominate that part in a cell.", "known_error": "These weren't themselves checked against measurements. In 356 oxide cells both constants were a median 2% above those of a method in VASP, whose static constant erred by about 25% against measured oxides. That one was 1.6 to 1.8 times too high for five of nine films with much La or Zr, and only 0.4 to 0.6 of the four highest measured constants, those of Nb₂O₅, SrTa₂O₆, LaLuO₃ and a bismuth borate.", "electronic_dielectric_constant": 4.36, "static_dielectric_constant": 25.4, "mean_born_charges_e": {"Hf": 4.77, "La": 4.2, "O": -2.58}}, "run_times": ["r²SCAN+rVV10 relaxation, perturbation theory with a field and Allen–Feldman sums in our DFT code (101 atoms): 877 s on 16 vCPUs (AMD EPYC)."]}